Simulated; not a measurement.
{"series": "Ions by the loss of H from CHClₙ, in the gas", "what_changes": "the number of Cl ligands, n", "about": "These values are gathered from the members' own records, and the series may have further members that aren't given here. A pair of members is compared in the methods that have both. The methods disagree on it if two put it in opposite orders, each by more than any stated margin, and it's otherwise too close to tell if one is within that margin. Signs are counted likewise. A percentage is null where the mean size is within the margin. Agreement between methods doesn't show that they're right.", "quantities": [{"quantity": "the threshold at 0 K of dissociative attachment, with the electron on what is lost, in eV", "methods_and_checks": ["A threshold is the least energy that an electron has to bring for the parts at rest, with no barrier or resonance calculated, and a negative one means that the step gives out energy. Single points in PySCF, in a triple-zeta basis with diffuse functions (quadruple zeta for CCSD(T)), on ωB97X-D3(BJ) structures, with a shared spin–orbit shift and, unless the value is vertical, zero-point energy. A member may never have been made. Each ion has the lowest form that any start reached. Other isomers weren't searched for, and may lie lower. Thresholds of attachment aren't checked against measurements."], "members": [{"member": "e⁻ + CH → C + H⁻", "ωB97M-V": 2.7, "PBE0-D3(BJ)": 2.83, "r²SCAN-D4": 2.66, "B2GP-PLYP-D3(BJ)": 2.85, "CCSD(T)": 2.7}, {"member": "e⁻ + CHCl → CCl + H⁻", "note": "The methods disagree on the spin of CHCl: the triplet is lower in PBE0-D3(BJ), by up to 0.04 eV. The relaxed CHCl is taken as the singlet in every method. In the reference determinant of CCSD(T), CHCl is a mixture of spins (⟨S²⟩ is 0.42, against 0.00 for a pure singlet), which makes CCSD(T) less sure.", "ωB97M-V": 2.61, "PBE0-D3(BJ)": 2.63, "r²SCAN-D4": 2.67, "B2GP-PLYP-D3(BJ)": 2.74, "CCSD(T)": 2.57}, {"member": "e⁻ + CHCl3 → CCl3 + H⁻", "ωB97M-V": 3.18, "PBE0-D3(BJ)": 3.15, "r²SCAN-D4": 3.0, "B2GP-PLYP-D3(BJ)": 3.34, "CCSD(T)": 3.25}], "agreement": {"margin": 0.05, "all methods": {"on_each_member's_sign": {"agree": 3, "disagree": 0}, "on_each_pair's_order": {"agree": 2, "disagree": 0, "too_close_to_tell": 1}}, "PBE0-D3(BJ) against ωB97M-V": {"on_each_member's_sign": {"agree": 3, "disagree": 0}, "on_each_pair's_order": {"agree": 3, "disagree": 0}, "mean_difference": 0.04, "mean_absolute_difference_as_percent_of_the_mean_size": 2.1, "mean_absolute_difference_in_changes_between_members_as_percent_of_their_mean_size": 28.1}, "r²SCAN-D4 against ωB97M-V": {"on_each_member's_sign": {"agree": 3, "disagree": 0}, "on_each_pair's_order": {"agree": 2, "disagree": 0, "too_close_to_tell": 1}, "mean_difference": -0.0533, "mean_absolute_difference_as_percent_of_the_mean_size": 3.3, "mean_absolute_difference_in_changes_between_members_as_percent_of_their_mean_size": 42.1}, "B2GP-PLYP-D3(BJ) against ωB97M-V": {"on_each_member's_sign": {"agree": 3, "disagree": 0}, "on_each_pair's_order": {"agree": 3, "disagree": 0}, "mean_difference": 0.147, "mean_absolute_difference_as_percent_of_the_mean_size": 5.2, "mean_absolute_difference_in_changes_between_members_as_percent_of_their_mean_size": 5.3}, "CCSD(T) against ωB97M-V": {"on_each_member's_sign": {"agree": 3, "disagree": 0}, "on_each_pair's_order": {"agree": 3, "disagree": 0}, "mean_difference": 0.01, "mean_absolute_difference_as_percent_of_the_mean_size": 1.3, "mean_absolute_difference_in_changes_between_members_as_percent_of_their_mean_size": 19.3}}}, {"quantity": "the threshold at 0 K of dissociative ionisation, in eV", "methods_and_checks": ["A threshold is the least energy that an electron has to bring for the parts at rest, with no barrier or resonance calculated, and a negative one means that the step gives out energy. Single points in PySCF, in a triple-zeta basis with diffuse functions (quadruple zeta for CCSD(T)), on ωB97X-D3(BJ) structures, with a shared spin–orbit shift and, unless the value is vertical, zero-point energy. A member may never have been made. Each ion has the lowest form that any start reached. Other isomers weren't searched for, and may lie lower. The check that follows covers only the members that are marked as within it. On 16 measured thresholds of dissociative ionisation (of halomethanes, three hydrides and three carbonyls), ωB97M-V is off by a mean of 0.25 eV (2.1%), which passes the limit of 3% that was set beforehand, as do its trends."], "members": [{"member": "e⁻ + CH → C⁺ + H + 2 e⁻", "ωB97M-V": 14.76, "PBE0-D3(BJ)": 14.92, "r²SCAN-D4": 15.0, "B2GP-PLYP-D3(BJ)": 14.68, "CCSD(T)": 14.62}, {"member": "e⁻ + CHCl → CCl⁺ + H + 2 e⁻", "note": "It's within the check. The methods disagree on the spin of CHCl: the triplet is lower in PBE0-D3(BJ), by up to 0.04 eV. The relaxed CHCl is taken as the singlet in every method. In the reference determinant of CCSD(T), CHCl is a mixture of spins (⟨S²⟩ is 0.42, against 0.00 for a pure singlet), which makes CCSD(T) less sure.", "ωB97M-V": 12.16, "PBE0-D3(BJ)": 12.29, "r²SCAN-D4": 12.45, "B2GP-PLYP-D3(BJ)": 12.14, "CCSD(T)": 12.08}], "agreement": {"margin": 0.05, "all methods": {"on_each_member's_sign": {"agree": 2, "disagree": 0}, "on_each_pair's_order": {"agree": 1, "disagree": 0}}, "PBE0-D3(BJ) against ωB97M-V": {"on_each_member's_sign": {"agree": 2, "disagree": 0}, "on_each_pair's_order": {"agree": 1, "disagree": 0}, "mean_difference": 0.145, "mean_absolute_difference_as_percent_of_the_mean_size": 1.1, "mean_absolute_difference_in_changes_between_members_as_percent_of_their_mean_size": 1.2}, "r²SCAN-D4 against ωB97M-V": {"on_each_member's_sign": {"agree": 2, "disagree": 0}, "on_each_pair's_order": {"agree": 1, "disagree": 0}, "mean_difference": 0.265, "mean_absolute_difference_as_percent_of_the_mean_size": 2.0, "mean_absolute_difference_in_changes_between_members_as_percent_of_their_mean_size": 1.9}, "B2GP-PLYP-D3(BJ) against ωB97M-V": {"on_each_member's_sign": {"agree": 2, "disagree": 0}, "on_each_pair's_order": {"agree": 1, "disagree": 0}, "mean_difference": -0.05, "mean_absolute_difference_as_percent_of_the_mean_size": 0.4, "mean_absolute_difference_in_changes_between_members_as_percent_of_their_mean_size": 2.3}, "CCSD(T) against ωB97M-V": {"on_each_member's_sign": {"agree": 2, "disagree": 0}, "on_each_pair's_order": {"agree": 1, "disagree": 0}, "mean_difference": -0.11, "mean_absolute_difference_as_percent_of_the_mean_size": 0.8, "mean_absolute_difference_in_changes_between_members_as_percent_of_their_mean_size": 2.3}}}, {"quantity": "the threshold at 0 K of dissociative attachment, with the electron on what remains, in eV", "methods_and_checks": ["A threshold is the least energy that an electron has to bring for the parts at rest, with no barrier or resonance calculated, and a negative one means that the step gives out energy. Single points in PySCF, in a triple-zeta basis with diffuse functions (quadruple zeta for CCSD(T)), on ωB97X-D3(BJ) structures, with a shared spin–orbit shift and, unless the value is vertical, zero-point energy. A member may never have been made. Each ion has the lowest form that any start reached. Other isomers weren't searched for, and may lie lower. Thresholds of attachment aren't checked against measurements."], "members": [{"member": "e⁻ + CH → C⁻ + H", "ωB97M-V": 2.13, "PBE0-D3(BJ)": 2.0, "r²SCAN-D4": 1.85, "B2GP-PLYP-D3(BJ)": 2.18, "CCSD(T)": 2.18}, {"member": "e⁻ + CHCl → CCl⁻ + H", "note": "The methods disagree on the spin of CHCl: the triplet is lower in PBE0-D3(BJ), by up to 0.04 eV. The relaxed CHCl is taken as the singlet in every method. In the reference determinant of CCSD(T), CHCl is a mixture of spins (⟨S²⟩ is 0.42, against 0.00 for a pure singlet), which makes CCSD(T) less sure.", "ωB97M-V": 2.21, "PBE0-D3(BJ)": 1.95, "r²SCAN-D4": 1.99, "B2GP-PLYP-D3(BJ)": 2.07, "CCSD(T)": 2.13}], "agreement": {"margin": 0.05, "all methods": {"on_each_member's_sign": {"agree": 2, "disagree": 0}, "on_each_pair's_order": {"agree": 0, "disagree": 1}}, "PBE0-D3(BJ) against ωB97M-V": {"on_each_member's_sign": {"agree": 2, "disagree": 0}, "on_each_pair's_order": {"agree": 0, "disagree": 0, "too_close_to_tell": 1}, "mean_difference": -0.195, "mean_absolute_difference_as_percent_of_the_mean_size": 9.0, "mean_absolute_difference_in_changes_between_members_as_percent_of_their_mean_size": 162.5}, "r²SCAN-D4 against ωB97M-V": {"on_each_member's_sign": {"agree": 2, "disagree": 0}, "on_each_pair's_order": {"agree": 1, "disagree": 0}, "mean_difference": -0.25, "mean_absolute_difference_as_percent_of_the_mean_size": 11.5, "mean_absolute_difference_in_changes_between_members_as_percent_of_their_mean_size": 75.0}, "B2GP-PLYP-D3(BJ) against ωB97M-V": {"on_each_member's_sign": {"agree": 2, "disagree": 0}, "on_each_pair's_order": {"agree": 0, "disagree": 1}, "mean_difference": -0.045, "mean_absolute_difference_as_percent_of_the_mean_size": 4.4, "mean_absolute_difference_in_changes_between_members_as_percent_of_their_mean_size": 237.5}, "CCSD(T) against ωB97M-V": {"on_each_member's_sign": {"agree": 2, "disagree": 0}, "on_each_pair's_order": {"agree": 0, "disagree": 0, "too_close_to_tell": 1}, "mean_difference": -0.015, "mean_absolute_difference_as_percent_of_the_mean_size": 3.0, "mean_absolute_difference_in_changes_between_members_as_percent_of_their_mean_size": 162.5}}}]}